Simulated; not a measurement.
{"formula": "Nb2Se3", "space_group": "C2/m", "property": "electric field gradients and quadrupole couplings", "method": {"name": "r²SCAN", "program": "dft", "known_error": "In our tests on 74 crystals, none a known magnet or with a U, 83 quadrupole couplings lay typically 10% from the measured ones, but small ones can be far off, and in four salts with nearly degenerate d orbitals Fe's Mössbauer splittings were mostly 1.6 to 3 times too large."}, "notes": ["The gradients are for atoms at rest. Vzz is the tensor's principal value of largest size. A coupling is the size of eQVzz/h, for the isotope's tabulated quadrupole moment Q (Stone, IAEA, INDC(NDS)-0833, 2021). A site's number counts its element's sites in the structure's order.", "The gradients are those of the magnetic state, whose order, uneven filling of the orbitals or slight distortion can give a site a gradient or an asymmetry that the structure's symmetry forbids. Where it makes a site's atoms differ, the largest is given. An NQR line leaves out the hyperfine field of that order, which would split it."], "caution": "Some of these results are doubtful; see the notes after them.", "structure": {"cell": {"a": 14.25, "b": 3.464, "c": 10.039, "beta": 123.05}, "sites": [["Nb", "4i", 0.1645, 0, 0.3776], ["Nb", "4i", 0.2548, 0, 0.1289], ["Se", "4i", 0.0954, 0, 0.8298], ["Se", "4i", 0.3699, 0, 0.4609], ["Se", "4i", 0.3767, 0, 0.8468]], "relaxed_in": "r²SCAN", "starting_structure": "a calculated one from the Alexandria database"}, "values": {"sites": {"Nb1": {"Vzz_1e21_V_per_m2": 3.86, "asymmetry": 0.51, "Vzz_axis": "at 29° to its shortest bond (to Se)", "isotope": "93Nb", "quadrupole_coupling_size_MHz": 29.9, "highest_NQR_line_MHz": 4.88}, "Nb2": {"Vzz_1e21_V_per_m2": -2.86, "asymmetry": 0.44, "Vzz_axis": "at 43° to its shortest bond (to Se)", "isotope": "93Nb", "quadrupole_coupling_size_MHz": 22.1, "highest_NQR_line_MHz": 3.63}, "Se1": {"Vzz_1e21_V_per_m2": -2.19, "asymmetry": 0.82}, "Se2": {"Vzz_1e21_V_per_m2": 3.53, "asymmetry": 0.16}, "Se3": {"Vzz_1e21_V_per_m2": -8.23, "asymmetry": 0.42}}}, "ground_state": {"method": "r²SCAN", "program": "dft", "energy_above_hull_meV_per_atom": 38, "magnetic_order": "ferromagnetic", "kind_of_order_is_decided_in_this_method": false}, "notes_on_the_results": {"notes": ["By Löwdin's projections, Nb1's d orbitals hold 4.21 electrons, and dxy + dx²−y² − (dxz + dyz)/2 − dz² is −0.10, with z along the axis of Vzz; Nb2's d orbitals hold 4.20 electrons, and dxy + dx²−y² − (dxz + dyz)/2 − dz² is −0.05, with z along the axis of Vzz. These counts move charge from anions to cations, so they compare only between sites with like neighbours, and to about 0.03 electron. A positive imbalance makes Vzz more positive, but uneven p orbitals, which aren't counted, often outweigh it.", "At Se1, Se2 and Se3, a coarser mesh of k-points may change the gradient by up to a quarter, or by 0.04 × 10²¹ V/m² where it is small.", "Where the asymmetry is near 1, Vzz's sign and axis say little.", "The remaining notes are on the crystal's structure and ground state.", "The magnetic order is undecided, since the lowest states are too close to rank with confidence. DFT often gives a metal weak moments that the real one lacks, so this one's may not be real."]}, "run_times": {"this_property": ["r²SCAN single point with electric field gradients, 2 runs (10 atoms, spin-polarised): 98 s (960 k-points) and 2.6 min (1,920 k-points) on 16 vCPUs (AMD EPYC).", "r²SCAN single point (10 atoms, 450 k-points, spin-polarised): 61 s on 16 vCPUs (AMD EPYC).", "Together these used 85 vCPU-minutes."]}}